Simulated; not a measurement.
{"formula": "NbWFe4", "space_group": "P-3m1", "property": "Bader charges", "method": {"name": "r²SCAN, with Bader's analysis of the density", "program": "our DFT code", "known_error": "In our tests on over 100 crystals, our DFT code's and VASP's mean charges of an element differed by 0.01 e in the median, and by about 0.3 e at most, in perchlorates, where our DFT code's match a calculation with all the electrons."}, "notes": ["Sites are numbered by element in the order of the structure's list, and are given only where an element's atoms differ by 0.05 e or more.", "A Bader charge is not an oxidation state: in a salt it's usually smaller, and in an alloy it also counts how the atoms share the space.", "Our own script averages the atoms' charges, and gives any maximum of the density on a bond between two like atoms of a non-metal or metalloid to those atoms.", "Electrons between the atoms, as in an electride, count as an atom's unless the density has a maximum there.", "The values leave out spin–orbit coupling.", "The remaining notes are on the crystal's structure and ground state.", "r²SCAN puts the magnetic metals Cr, Fe and Co too low in energy beside many of their compounds, so one that has been made can seem unstable, most of all where that element is among its competing phases.", "r²SCAN can give a metal moments that are too large, or that the real one lacks, and can choose the wrong order."], "values": {"mean_charges_e": {"Nb": 0.9, "W": 0.14, "Fe": -0.26}, "charges_of_unlike_sites_e": {"Fe1": -0.45, "Fe2": -0.1, "Fe3": -0.26}, "mean_basin_volumes_Å3": {"Nb": 14.6, "W": 16.9, "Fe": 12.1}}, "structure": {"cell": {"a": 4.836, "c": 7.887}, "sites": [["Nb", "2d", "1/3", "2/3", 0.067], ["W", "2d", "1/3", "2/3", 0.4479], ["Fe", "1a", 0, 0, 0], ["Fe", "1b", 0, 0, 0.5], ["Fe", "6i", 0.1693, 0.8307, 0.7479]], "relaxed_in": "r²SCAN", "starting_structure": "a guess, made by putting other elements into another crystal's structure, and relaxing or resizing it with learned potentials"}, "ground_state": {"method": "r²SCAN", "program": "our DFT code", "energy_above_hull_meV_per_atom": 84, "magnetic_order": "ferromagnetic"}, "run_times": {"this_property": ["Our DFT code, r²SCAN single point with Bader charges (12 atoms, 800 k-points, spin-polarised): 38 s on 16 vCPUs (AMD EPYC)."]}}